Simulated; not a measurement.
{"formula": "ScRhPtSn", "space_group": "I-4m2", "property": "relaxed structure and formation energy", "method": {"name": "r²SCAN", "program": "our DFT code", "known_error": "On alloys and other crystals with few anions or none in our tests, it missed measured formation enthalpies by 0.05 eV per atom and volumes by 1.5% on average. Its competing phases and elements may have used any of our builds. Put on one zero, their energies agreed within 0.13 meV per atom in nine of ten, but about one magnetic run in fifty ended in another state."}, "notes": ["A learned potential took the relaxation's first steps, and DFT finished it. No distortion of lower symmetry was looked for, except any that an order of spins or orbitals brings, so the crystal may be unstable against one.", "The values with spin–orbit coupling rest on a further run, with no atom moved. All the others leave it out. In our tests on six compounds, our DFT code and VASP differed by 0.01 eV per atom on average in the coupling's effect on the formation energy.", "The hull is built from a list of measured and predicted phases of these elements, in the same method. Most of those were relaxed by a learned potential and then loosely by DFT, which in a few left the potential's cell as it was.", "In our tests the cohesive energies of 22 transition metals missed by 0.4 eV per atom on average, and a compound carries its elements' errors in proportion.", "The states at the Fermi level are averaged over about 0.1 eV.", "The formation energy is relative to hcp Sc (ferromagnetic in r²SCAN, unlike the real metal; the moments lower that metal by about 40 meV per Sc atom), fcc Rh, fcc Pt and grey Sn.", "Our list of phases has no other structure of this formula, so none was compared.", "r²SCAN puts grey tin, the reference for Sn, about 0.1 eV per atom too far below white tin, the metal (against the real difference in Mehl et al., arXiv:2010.07168). So a metal's formation energy can be about 0.1 eV too high for each Sn atom, as our fit to measured intermetallics also finds, with a wide scatter. That changes its energy above the hull only where elemental Sn is a competing phase."], "values": {"formation_energy_eV_per_atom": -0.927, "energy_above_hull_meV_per_atom": 57, "cohesive_energy_eV_per_atom": 5.53, "band_gap_eV": 0.0, "states_at_fermi_level_per_eV_per_atom": 0.26, "unenhanced_sommerfeld_coefficient_mJ_per_K2_per_mol_of_atoms": 0.62, "density_g_per_cm3": 11.36, "volume_Å3_per_atom": 16.86, "magnetic_order": "none", "formation_energy_with_spin_orbit_eV_per_atom": -0.912, "band_gap_with_spin_orbit_eV": 0.0, "states_at_fermi_level_with_spin_orbit_per_eV_per_atom": 0.25, "dimensions_of_bonding": 3, "is_polar": false, "nearest_neighbours_Å": {"Rh–Sn": 2.84, "Sc–Pt": 2.84, "Sc–Rh": 2.84}, "neighbours": {"Sc": "4 Rh at 2.84 Å, 4 Pt at 2.84 Å and 4 Sn at 2.98 Å [cuboctahedron]", "Rh": "4 Sc at 2.84 Å, 4 Sn at 2.84 Å and 4 Pt at 2.98 Å [cuboctahedron]", "Pt": "4 Sc at 2.84 Å, 4 Sn at 2.84 Å and 4 Rh at 2.98 Å [cuboctahedron]", "Sn": "4 Rh at 2.84 Å, 4 Pt at 2.84 Å and 4 Sc at 2.98 Å [cuboctahedron]"}, "lowest_mixture_of_other_formulas": [{"formula": "ScRh2Sn", "space_group": "I4/mmm", "share_of_atoms": 0.455, "formation_energy_eV_per_atom": -0.942, "structure_is_from": "OQMD"}, {"formula": "ScPtSn", "space_group": "F-43m", "share_of_atoms": 0.273, "formation_energy_eV_per_atom": -1.107, "structure_is_from": "OQMD"}, {"formula": "ScPt3", "space_group": "Pm-3m", "share_of_atoms": 0.182, "formation_energy_eV_per_atom": -1.119, "structure_is_from": "the Materials Project"}, {"formula": "RhPtSn2", "space_group": "P-3m1", "share_of_atoms": 0.091, "formation_energy_eV_per_atom": -0.565, "structure_is_by_analogy": true}], "energy_above_that_mixture_meV_per_atom": 57}, "structure": {"cell": {"a": 4.217, "c": 7.587}, "sites": [["Sc", "2a", 0, 0, 0], ["Rh", "2c", 0, 0.5, 0.25], ["Pt", "2d", 0, 0.5, 0.75], ["Sn", "2b", 0, 0, 0.5]], "relaxed_in": "r²SCAN", "before_relaxation": {"source": "a calculated one from the Alexandria database", "space_group": "I-4m2", "cell": {"a": 4.242, "c": 7.649}, "sites": [["Sc", "2a", 0, 0, 0], ["Rh", "2c", 0, 0.5, 0.25], ["Pt", "2d", 0, 0.5, 0.75], ["Sn", "2b", 0, 0, 0.5]]}}, "notes_on_the_results": {"notes": ["The ScPtSn in the mixture lies 28 meV per atom below a measured form, which is in space group P-62c (COD 7222598).", "No lower state came from starting with parallel or opposed spins.", "Its electrons could fill whole bands, but these overlap the next by at least 0.90 eV."]}, "run_times": {"relaxation_and_ground_state": ["The learned potential PET-MAD, first guess at the structure, which DFT may not use (4 atoms): 14 s on 4 vCPUs (AMD EPYC).", "Our DFT code, r²SCAN single point, 8 runs: from 6 s (4 atoms, 432 k-points, light settings) to 28 s (8 atoms, 216 k-points, spin-polarised, light settings) on 4 vCPUs (AMD EPYC), summing to 1.7 min.", "Our DFT code, r²SCAN single point (8 atoms, 300 k-points, spin-polarised, light settings): 11 s on 16 vCPUs (AMD EPYC).", "Our DFT code, r²SCAN relaxation (4 atoms, 600 k-points, 7 steps): 14 s on 4 vCPUs (AMD EPYC).", "Our DFT code, r²SCAN relaxation (4 atoms, 3,456 k-points, 5 steps): 15 s on 16 vCPUs (AMD EPYC).", "Our DFT code, r²SCAN single point with band energies (4 atoms, 800 k-points, bands at 301 k-points): 23 s on 4 vCPUs (AMD EPYC).", "Our DFT code, r²SCAN single point with density of states (4 atoms, 2,025 k-points): 19 s on 4 vCPUs (AMD EPYC).", "Our DFT code, r²SCAN+SOC single point with density of states (4 atoms, 2,025 k-points): 19 s on 16 vCPUs (AMD EPYC).", "Together these used 23 vCPU-minutes."]}}